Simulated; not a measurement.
{"formula": "SrLa2WO7", "space_group": "P2_1/c", "property": "spin–orbit splittings at the band edges", "method": {"name": "r²SCAN with spin–orbit coupling", "program": "dft", "known_error": "In our tests on 11 semiconductors with no atom heavier than tellurium, r²SCAN's split-off energies were typically 5% under the measured ones (in Carrier and Wei, arXiv:cond-mat/0403409), while its gaps are usually too narrow, and its spin splittings have had only one test against measurement (Sakano et al., arXiv:1205.3005)."}, "notes": ["The bands, and so the gap, were made self-consistent with spin–orbit coupling, with no atom moved.", "The crystal has an inversion, which with time reversal keeps every level twofold, so no band's spins are split.", "Coordinates of k are in the reciprocal axes of the conventional cell.", "The remaining notes are on the crystal's structure and ground state.", "In a wide-gap oxide of Ti, V, Nb, Ta, Mo or W, the gap in r²SCAN is typically 0 to 15% below the measured edge of absorption, by our tests."], "values": {"r²SCAN_gap_without_the_coupling_eV": 3.48, "r²SCAN_gap_with_the_coupling_eV": 3.43, "valence_top_at": "near k = (0.21, 0, 0.25)", "conduction_bottom_at": "near k = (0, 0.29, 0)", "valence_spin_splitting_meV": 0, "valence_spin_splitting_coefficient_α_eV_Å": 0, "conduction_spin_splitting_meV": 0, "conduction_spin_splitting_coefficient_α_eV_Å": 0}, "structure": {"cell": {"a": 8.849, "b": 5.786, "c": 12.675, "beta": 105.13}, "sites": [["Sr", "4e", 0.011, 0.0142, 0.365], ["La", "4e", 0.2991, 0.515, 0.4173], ["La", "4e", 0.4297, 0.014, 0.6306], ["W", "4e", 0.212, 0.0382, 0.1646], ["O", "4e", 0.0009, 0.5538, 0.3353], ["O", "4e", 0.1809, 0.2441, 0.0359], ["O", "4e", 0.1941, 0.7266, 0.5748], ["O", "4e", 0.2412, 0.1584, 0.7412], ["O", "4e", 0.259, 0.6139, 0.8022], ["O", "4e", 0.4359, 0.0533, 0.178], ["O", "4e", 0.4951, 0.2411, 0.4896]], "relaxed_in": "r²SCAN", "starting_structure": "a calculated one from the Materials Project"}, "ground_state": {"method": "r²SCAN", "program": "dft", "energy_above_hull_meV_per_atom": 0, "magnetic_order": "none"}, "notes_on_the_results": {"notes": ["Without the coupling, neither edge is a threefold level that lies clear of the other bands, so no split-off energy is given."]}, "run_times": {"this_property": ["r²SCAN+SOC single point with band energies (44 atoms, 18 k-points, with a search for the band edges over many further k-points): 86 s on 16 vCPUs (AMD EPYC)."]}}